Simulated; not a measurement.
{"series": "Reduction of M(IV) with 1 × fluoride, at a net charge of +3, to M(III), with no proton", "what_changes": "the element M", "about": "These values are gathered from the members' own records, and the series may have further members that aren't given here. A pair of members is compared in the methods that have both. The methods disagree on it if two put it in opposite orders, each by more than any stated margin, and it's otherwise too close to tell if one is within that margin. Signs are counted likewise. A percentage is null where the mean size is within the margin. Agreement between methods doesn't show that they're right.", "quantities": [{"quantity": "standard potential against the hydrogen electrode, in V, with 12 outer waters", "methods_and_checks": ["Single points in def2-TZVPD and SMD water, with any CCSD(T) in a local approximation (DLPNO) and near its basis limit, on B3LYP-D4's structures and vibrations of the lowest forms that a learned potential proposed, at 25 °C. Any CCSD(T) has ωB97M-V's outer waters. All methods share their arrangements, which scatter by about 6 kJ/mol a solute, so small differences between members may be chance. Against 76 potentials that were measured, or follow from measured constants, ωB97M-V's values with 12 outer waters were 0.20 V off on average (34% of their mean size), with a mean error of +0.12. The other methods' average misses were: PBE0-D3(BJ) 0.19, r²SCAN-D4 0.31, CCSD(T) 0.08 (on 12). Between like-charged cases that differ only in the ion or the ligand, the 104 changes were off by 35% of their measured mean size, and 96% of the 83 of 0.2 V or more had the right sign. Within one oxidation state, the 46 changes were off by 14% of their measured mean size, and 100% of the 35 of 0.2 V or more had the right sign. The check of ωB97M-V, whose marks were 0.3 V, 50% and 85%, was passed."], "members": [{"member": "Ti", "note": "[TiF(H₂O)₅]³⁺ + e⁻ ⇌ [TiF(H₂O)₅]²⁺.", "ωB97M-V": 0.95, "PBE0-D3(BJ)": 0.76, "r²SCAN-D4": 0.14}, {"member": "Ru", "note": "[RuF(H₂O)₅]³⁺ + e⁻ ⇌ [RuF(H₂O)₅]²⁺.", "ωB97M-V": 1.61, "PBE0-D3(BJ)": 1.21, "r²SCAN-D4": 0.74}, {"member": "Ce", "note": "[CeF(H₂O)₇]³⁺ + e⁻ ⇌ [CeF(H₂O)₇]²⁺. Its record lists a doubt.", "ωB97M-V": 1.88, "PBE0-D3(BJ)": 1.96, "r²SCAN-D4": 0.98}], "agreement": {"margin": 0.05, "all methods": {"on_each_member's_sign": {"agree": 3, "disagree": 0}, "on_each_pair's_order": {"agree": 3, "disagree": 0}}, "PBE0-D3(BJ) against ωB97M-V": {"on_each_member's_sign": {"agree": 3, "disagree": 0}, "on_each_pair's_order": {"agree": 3, "disagree": 0}, "mean_difference": -0.17, "mean_absolute_difference_as_percent_of_the_mean_size": 15.1, "mean_absolute_difference_in_changes_between_members_as_percent_of_their_mean_size": 51.6}, "r²SCAN-D4 against ωB97M-V": {"on_each_member's_sign": {"agree": 3, "disagree": 0}, "on_each_pair's_order": {"agree": 3, "disagree": 0}, "mean_difference": -0.86, "mean_absolute_difference_as_percent_of_the_mean_size": 58.1, "mean_absolute_difference_in_changes_between_members_as_percent_of_their_mean_size": 9.7}}}, {"quantity": "standard potential against the hydrogen electrode, in V, with no outer waters", "methods_and_checks": ["Single points in def2-TZVPD and SMD water, with any CCSD(T) in a local approximation (DLPNO) and near its basis limit, on B3LYP-D4's structures and vibrations of the lowest forms that a learned potential proposed, at 25 °C. Each species' form was chosen by ωB97M-V, allowing for outer waters, and so needn't be its lowest without them, or in another method. Against 76 potentials that were measured, or follow from measured constants, ωB97M-V's values with no outer waters were 0.47 V off on average (83% of their mean size), with a mean error of +0.43. The other methods' average misses were: PBE0-D3(BJ) 0.36, r²SCAN-D4 0.27, LC-ωPBE-D3(BJ) 0.44, CCSD(T) 0.29 (on 12). Between like-charged cases that differ only in the ion or the ligand, the 104 changes were off by 29% of their measured mean size, and 99% of the 83 of 0.2 V or more had the right sign. Within one oxidation state, the 46 changes were off by 18% of their measured mean size, and 100% of the 35 of 0.2 V or more had the right sign. The check of ωB97M-V, whose marks were 0.3 V, 50% and 85%, was missed."], "members": [{"member": "Ti", "note": "[TiF(H₂O)₅]³⁺ + e⁻ ⇌ [TiF(H₂O)₅]²⁺.", "ωB97M-V": 2.02, "PBE0-D3(BJ)": 1.74, "r²SCAN-D4": 1.23, "LC-ωPBE-D3(BJ)": 1.97}, {"member": "Ru", "note": "[RuF(H₂O)₅]³⁺ + e⁻ ⇌ [RuF(H₂O)₅]²⁺.", "ωB97M-V": 2.71, "PBE0-D3(BJ)": 2.26, "r²SCAN-D4": 1.86, "LC-ωPBE-D3(BJ)": 2.42}, {"member": "Ce", "note": "[CeF(H₂O)₇]³⁺ + e⁻ ⇌ [CeF(H₂O)₇]²⁺. Its record lists a doubt.", "ωB97M-V": 2.32, "PBE0-D3(BJ)": 2.2, "r²SCAN-D4": 1.29, "LC-ωPBE-D3(BJ)": 2.61}], "agreement": {"margin": 0.05, "all methods": {"on_each_member's_sign": {"agree": 3, "disagree": 0}, "on_each_pair's_order": {"agree": 2, "disagree": 1}}, "PBE0-D3(BJ) against ωB97M-V": {"on_each_member's_sign": {"agree": 3, "disagree": 0}, "on_each_pair's_order": {"agree": 3, "disagree": 0}, "mean_difference": -0.283, "mean_absolute_difference_as_percent_of_the_mean_size": 12.1, "mean_absolute_difference_in_changes_between_members_as_percent_of_their_mean_size": 47.8}, "r²SCAN-D4 against ωB97M-V": {"on_each_member's_sign": {"agree": 3, "disagree": 0}, "on_each_pair's_order": {"agree": 3, "disagree": 0}, "mean_difference": -0.89, "mean_absolute_difference_as_percent_of_the_mean_size": 37.9, "mean_absolute_difference_in_changes_between_members_as_percent_of_their_mean_size": 34.8}, "LC-ωPBE-D3(BJ) against ωB97M-V": {"on_each_member's_sign": {"agree": 3, "disagree": 0}, "on_each_pair's_order": {"agree": 2, "disagree": 1}, "mean_difference": -0.0167, "mean_absolute_difference_as_percent_of_the_mean_size": 8.9, "mean_absolute_difference_in_changes_between_members_as_percent_of_their_mean_size": 84.1}}}]}